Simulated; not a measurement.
{"formula": "Ge2Te2Se", "space_group": "Cmc2_1", "property": "Raman spectrum", "method": {"name": "harmonic modes at Γ, from force constants by displacements in r²SCAN+rVV10", "program": "The DFT code, with our own scripts for the modes and their symmetries", "known_error": "In our tests on 8 metals, half of 23 measured Raman lines were met within 2.1%, but three were 13 to 15% off; none of those crystals had an imaginary mode at Γ."}, "notes": ["Only a few kinds of bond are examined in naming a mode's motion, so it may also stretch others.", "The lines' areas aren't calculated.", "A negative frequency is an imaginary one.", "The k-points can move a metal's low modes far: in our tests a denser mesh raised one by half in one metal, and made a large imaginary one real in another.", "Wavevectors q are in the reciprocal axes of the conventional cell. After ≡ comes the shortest equivalent one.", "The values leave out spin–orbit coupling."], "caution": "Some of these results are doubtful; see the notes after them.", "structure": {"cell": {"a": 3.92, "b": 23.054, "c": 5.788}, "sites": [["Ge", "4a", 0, 0.1079, 0], ["Ge", "4a", 0, 0.3074, 0.0554], ["Te", "4a", 0, 0.2969, 0.5755], ["Te", "4a", 0, 0.4825, 0.4944], ["Se", "4a", 0, 0.1164, 0.568]], "relaxed_in": "r²SCAN+rVV10", "starting_structure": "a calculated one from the Alexandria database"}, "values": {"lines_allowed_by_symmetry": 27, "strongest_line_cm-1": null, "strongest_line_percent_of_area": null, "strongest_line_efficiency_1e-9_per_cm_per_sr": null, "total_efficiency_1e-9_per_cm_per_sr": null, "lines": [{"frequency_cm-1": -34, "symmetry": "B2", "kinetic_energy_and_motion": "Te 74%, Ge 17%"}, {"frequency_cm-1": 33, "symmetry": "A1", "kinetic_energy_and_motion": "Te 79%"}, {"frequency_cm-1": 38, "symmetry": "A2", "kinetic_energy_and_motion": "Te 71%, Ge 27%"}, {"frequency_cm-1": 45, "symmetry": "A2", "kinetic_energy_and_motion": "Ge 70%, Se 27%"}, {"frequency_cm-1": 49, "symmetry": "B2", "kinetic_energy_and_motion": "Te 47%, Ge 32%, Se 21%"}, {"frequency_cm-1": 61, "symmetry": "B1", "kinetic_energy_and_motion": "Ge 44%, Te 42%"}, {"frequency_cm-1": 62, "symmetry": "A1", "kinetic_energy_and_motion": "Te 78%, Ge 20%"}, {"frequency_cm-1": 68, "symmetry": "A1", "kinetic_energy_and_motion": "Ge 61%, Se 31%"}, {"frequency_cm-1": 77, "symmetry": "B2", "kinetic_energy_and_motion": "Te 75%, Ge 24%"}, {"frequency_cm-1": 82, "symmetry": "A1", "kinetic_energy_and_motion": "Ge 40%, Te 36%, Se 24%"}, {"frequency_cm-1": 86, "symmetry": "B2", "kinetic_energy_and_motion": "Te 42%, Ge 37%, Se 22%"}, {"frequency_cm-1": 87, "symmetry": "A2", "kinetic_energy_and_motion": "Te 93%"}, {"frequency_cm-1": 88, "symmetry": "A1", "kinetic_energy_and_motion": "Te 78%, Ge 19%"}, {"frequency_cm-1": 89, "symmetry": "B1", "kinetic_energy_and_motion": "Te 79%, Ge 19%"}, {"frequency_cm-1": 94, "symmetry": "B2", "kinetic_energy_and_motion": "Te 41%, Ge 37%, Se 22%"}, {"frequency_cm-1": 111, "symmetry": "A2", "kinetic_energy_and_motion": "Ge 48%, Se 29%, Te 23%"}, {"frequency_cm-1": 116, "symmetry": "B1", "kinetic_energy_and_motion": "Ge 50%, Se 41%"}, {"frequency_cm-1": 119, "symmetry": "A1", "kinetic_energy_and_motion": "Ge 69%, Te 30%"}, {"frequency_cm-1": 121, "symmetry": "B2", "kinetic_energy_and_motion": "Ge 65%, Te 34%"}, {"frequency_cm-1": 124, "symmetry": "B1", "kinetic_energy_and_motion": "Ge 56%, Se 28%, Te 16%; stretches Ge–Se"}, {"frequency_cm-1": 132, "symmetry": "A1", "kinetic_energy_and_motion": "Ge 57%, Te 32%"}, {"frequency_cm-1": 136, "symmetry": "B2", "kinetic_energy_and_motion": "Ge 63%, Te 30%"}, {"frequency_cm-1": 138, "symmetry": "A2", "kinetic_energy_and_motion": "Ge 49%, Se 42%; stretches Ge–Se"}, {"frequency_cm-1": 171, "symmetry": "B2", "kinetic_energy_and_motion": "Se 56%, Ge 41%; stretches Ge–Se"}, {"frequency_cm-1": 172, "symmetry": "A1", "kinetic_energy_and_motion": "Se 56%, Ge 40%; stretches Ge–Se"}, {"frequency_cm-1": 190, "symmetry": "A1", "kinetic_energy_and_motion": "Ge 50%, Se 49%; stretches Ge–Se"}, {"frequency_cm-1": 193, "symmetry": "B2", "kinetic_energy_and_motion": "Ge 53%, Se 45%; stretches Ge–Se"}], "optical_modes_by_where_symmetry_allows_them": {"Raman": "5A2", "Raman and infrared": "9A1 + 4B1 + 9B2"}}, "ground_state": {"method": "r²SCAN+rVV10", "program": "dft", "energy_above_hull_meV_per_atom": 79, "magnetic_order": "none"}, "notes_on_the_results": {"notes": ["In r²SCAN+rVV10 the crystal has no gap, so any laser would be in resonance.", "An imaginary frequency means that in r²SCAN+rVV10 the crystal would distort along that vibration. Moving the atoms along the vibration at 34i cm⁻¹ would lower the space group to Cm.", "Its harmonic spectrum, by frozen waves, has a mode of 34i cm⁻¹ at the zone-boundary point q = (1, 0, 0) ≡ (0, 1, 0), so the crystal may distort at 0 K, and all of this is for the undistorted structure."]}, "run_times": {"this_property": ["r²SCAN+rVV10 finite-difference Γ-point phonons with their ground state (10 atoms, 400 k-points): 22 min on 16 vCPUs (Intel Xeon)."]}}